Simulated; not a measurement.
{"film": "amorphous In–Sn oxide (In:Sn = 5:1)", "defect": "an oxygen vacancy", "series": "Oxygen vacancies in amorphous In–Sn oxide (In:Sn = 5:1), from site to site", "method": "Plane-wave PAW DFT in our DFT code, at the one k-point (¼, ¼, ¼) and at the film's own fixed lattice. r²SCAN found the structures, with the middle of a smooth cutoff at 330 eV in the searches and then at 540 eV. HSE06, DD-PBE0 and HISS are single points at those structures, at 510 eV. DD-PBE0 has 1/ε∞ = 0.242 of exact exchange, by the film's calculated ε∞, and HISS is a double range-separated hybrid. An even number of electrons was relaxed without spin, and then tested for a lower magnetic state in r²SCAN, but in the hybrids only at saddles with a narrow gap. \"HSE06, relaxed\" is no single point, but has each structure converged again in HSE06. At each charge DFT relaxed starting structures about the site, and for a full shell that stayed there a learned potential proposed more. The lowest form at the site was taken, which needn't be the lowest in the cell. Where hops were searched, it then settled, step by step, into any lower minimum that it reaches with its electrons kept, either over less than 0.2 eV or, if that minimum is no hop away, by a way no higher than its lowest hop. Values are for the settled form unless they say otherwise. A vacancy lies at that O site of the perfect film which is left over when all O are matched to those by the least movement, so it can move while trapped electrons stay on some of the same metals. An ionised one often settles at another site, and its main level then includes that move. Annealing, which wasn't done, would let an ionised one find lower sites and the glass close up further about it, and so raise its levels. Where no other start held two electrons, some moved metals or an O by 1 to 3 Å to make room for them, and how fast such a form arises is unknown. A formation energy has the Fermi level at the conduction edge, counts O from ½O₂ and H from ½H₂ at rest, and has Kumagai and Oba's correction for a charge's images. A level (q/q′) is the Fermi level at which those charges tie. Levels are counted from the same method's conduction edge in the perfect cell, with its atoms at rest, so a negative one is in the gap and a positive one in the band. That edge is at Γ, from a 2×2×2 mesh. Electrons that spread over more than a quarter of the atoms are the band's, and give no value. Atoms' shares and charges, lengths and harmonic wavenumbers are r²SCAN's. A free energy adds the ideal gas and three modes for each atom that comes or goes, and no other change in the film's vibrations or edges. To see whether the glass itself had relaxed, each full shell's form was undone, with any missing O put back in the best of up to 25 holes. A form one hop away wasn't, and may include such a gain. It's the end of one of the lowest few hops, and others may end lower. A metal counts as bonded to O and to H within 2.65 and 2.45 Å for In and 2.6 and 2.35 Å for Sn. A bond to O is broken or made if it passes that by 0.15 Å on both sides. Coordinates are in Å from the O, the vacant site, the H or the middle of two H.", "film's_making": "The film is modelled by 6 cubic and periodic cells of 155 atoms, with no surface and no hydrogen of their own. They're fully oxidised (In at +3, Sn at +4), so no cation dopes them, and they have no carriers. A learned potential cooled each from a melt, at 30 K/ps from 1,900 to 700 K, at no pressure. Its cations began mixed at random, and cells so small can't show whether they would separate. 3 more of this film's cells were dropped for beginning to crystallise. r²SCAN relaxed the cells to zero pressure, though a cube keeps a shear stress, mostly of 1 to 2 GPa, and aged them: it put a vacancy (neutral, and +2) or a proton at each O, or a hydride beside each metal atom, relaxed, undid that and relaxed again, and kept forms that were over 0.04 eV lower with no O–O or metal–metal bond. A wider search can still find lower ones. A sputtered or ALD film isn't made so, and its structure may differ.", "known_errors": "A random sample of defects was repeated, across some tens of amorphous oxides of In or Sn with various other cations. At the same structures, 34 r²SCAN levels differed in VASP by 0.03 eV, and 70 formation energies by 0.05 (root mean squares; 2 and 4% of the gap). From each method's conduction edge, 136 levels lay on average 0.53 eV higher in r²SCAN than in the RPA with G₀W₀'s edge, and 0.38 higher in HSE06 (20 and 14% of G₀W₀'s gap). DD-PBE0's and HISS's differed from the RPA's by 2 and 4% of it (root mean squares), though their gaps are 19 and 23% wider. None of those was a one-electron level, or that of a hydroxyl's own search. The following tests are of the same methods in amorphous In–Ga–Zn oxides, and not in this film. At 34 sites r²SCAN's search was repeated with twice the effort and another seed. Of their 60 forms, 49 kept their energy within 0.05 eV. Seven came out lower, by up to 0.4 eV (about 30% of r²SCAN's gap), and four higher, by up to 0.75. Forms in five compositions were relaxed again in cells eight times as large, in r²SCAN at the lower cutoff and with no new search. Some bare vacancies then gave their electrons to the band, and fell by 0.4 to 1.5 eV (30% of r²SCAN's gap or more), so the small cell can hold forms that a film wouldn't. They were all three neutral ones whose filled level lay within 0.3 eV of the conduction edge, three of 13 from there to 0.7, and seven of nine at +1 within 0.6, but none of 13 deeper forms. With electrons kept at the defect, 39 levels moved by 0.05 eV (root mean square; 4% of that gap), and 81 formation energies by 0.06, but 20 others, in which more than five atoms move over 0.5 Å, by 0.18 (15%). Where the ionised vacancy barely stays at its site, how far it settles depends on the search. ", "lab_check": "Nothing that this method gives for defects in this film has been checked against measurements. Against six measured amorphous oxides with Sn or Mg, HSE06's gaps were on average 31% too narrow, and HISS's and DD-PBE0's 12 and 15% off (root mean squares). What follows is of the same method in oxides of In, Ga and Zn alone. We found no measured thermodynamic level or formation energy of this defect in an amorphous film, so those and their trends with composition are unchecked. In crystalline ZnO, each method makes the vacancy deep, with no stable +1 charge, as is observed. Its filled level's depth there was 32% (1.0 eV) less than its absorption peak's energy in HSE06, which misses our bar of 0.8 eV, and 9 to 11% less in DD-PBE0 and HISS. With no bar set, 53 neutral vacancies' filled levels in amorphous InGaZnO₄ were compared with the mean optical depths of states in two sorts of transistor, which were put down to vacancies only by comparison with DFT. On average HSE06's were 17 and 31% too shallow, DD-PBE0's 36 and 13% too deep, and HISS's within 15%. HSE06's gap of amorphous InGaZnO₄ is 21% under measured ones, and DD-PBE0's and HISS's are 8 to 9% over.", "cell": {"atoms": "In50 Sn10 O95", "side_Å": 12.69, "film's_density_g/cm³": 6.92}, "site": "cell 6, site 109 (In3), an O that was chosen at random, apart from its cell's others", "that_O_in_the_perfect_film": {"its_metals_(and_how_many_O_each_has)": "In at 2.10 Å (5 O), In at 2.10 Å (5 O), In at 2.15 Å (6 O)", "Bader_charge_e": -1.3, "electron's_potential_energy_over_the_mean_at_O_eV": 0.17, "atoms_within_3.5_Å_xyz": "O 0.00 0.00 0.00; In -1.31 1.00 1.30; In 1.21 -1.65 0.47; In 0.61 0.42 -2.01; In -2.12 -1.67 -0.70; O -2.85 0.02 0.27; O -0.95 -0.98 -2.52; O 1.91 -1.55 -1.56; O 2.39 -0.28 1.76; O -0.30 -2.93 -0.59; O 0.23 1.51 2.73; O -0.41 2.28 -2.35; O -1.65 2.90 0.44; O 2.56 1.49 -1.62; In 2.12 1.95 1.79"}, "cell's_gap_eV": {"r²SCAN": 1.0, "HSE06": 1.96, "DD-PBE0": 2.58, "HISS": 2.93, "HSE06, relaxed": 2.05}, "calculated_static_permittivity_in_the_correction": 17.0, "charges": [{"charge": "+2", "starting_structures": "27, of which 6 went to another place or bonding", "has_settled_at_another_O_site": {"its_metals_(and_how_many_O_each_has)": "In at 2.16 Å (6 O), In at 2.16 Å (5 O), In at 2.22 Å (6 O), In at 2.27 Å (6 O)", "Bader_charge_e": -1.29, "electron's_potential_energy_over_the_mean_at_O_eV": 0.03}, "from_the_chosen_site_Å": 3.13, "film's_change": {"furthest_move": "O by 2.68 Å", "move_over_0.5_Å": "14 O and 3 In", "bonds_broken": "10 In–O", "bonds_made": "10 In–O"}, "atoms_within_3.5_Å_xyz": "In -1.47 -0.72 -1.14; O -0.82 -1.90 0.60; O 2.28 -0.09 0.48; In 1.27 -1.94 1.14; O 0.22 -1.29 -2.34; In 2.05 -0.22 -1.74; In -1.66 1.71 1.44; O -1.55 1.25 -1.99; O -2.87 0.38 0.18; O 0.16 1.75 2.46; In 1.97 1.88 1.56; O 1.40 1.61 -2.32; O 0.95 -1.03 3.01; O -1.84 0.00 2.84", "formation_energy_eV": {"r²SCAN": 2.05, "HSE06": 2.08, "DD-PBE0": 2.63, "HISS": 3.29, "HSE06, relaxed": 2.15}, "of_which_the_images'_correction_in_r²SCAN_eV": 0.25, "a_lower_form_one_hop_away": {"hop": "the vacancy moves", "barrier_in_r²SCAN_eV": 0.97, "formation_energy_eV": {"r²SCAN": 1.71, "HSE06": 1.89, "DD-PBE0": 2.44, "HISS": 3.14, "HSE06, relaxed": 1.98}}, "formation_energy_at_the_chosen_site,_before_it_settles_eV": {"r²SCAN": 3.03, "HSE06": 3.16, "DD-PBE0": 3.71, "HISS": 4.39, "HSE06, relaxed": 3.23}}, {"charge": "+1", "starting_structures": "3, of which 3 gave electrons to the conduction band", "no_form": "r²SCAN found none here, and the hybrids weren't tried."}, {"charge": "0", "starting_structures": "34, of which 4 gave electrons to the conduction band", "trapped_electrons": {"of_the_highest_filled_level": "In with 4 O has 19% (and gains 0.63 e), In with 4 O has 13% (and gains 0.39 e)", "closest_of_those_metals": "In–In at 3.15 Å, against 3.75 in the perfect film"}, "film's_change": {"furthest_move": "In by 0.45 Å", "bonds_broken": "1 In–O", "bonds_made": "1 In–O"}, "atoms_within_3.5_Å_xyz": "In 0.87 -1.39 0.55; In -1.23 0.84 1.32; In 0.67 0.35 -2.13; O 1.78 -1.54 -1.46; O -2.79 -0.04 0.22; O -0.95 -0.99 -2.50; O 2.38 -0.21 1.77; O -0.49 -2.93 -0.60; In -2.41 -1.92 -0.60; O 0.27 1.52 2.75; O -1.57 2.75 0.44; O -0.38 2.21 -2.32; O 2.56 1.46 -1.64; In 2.18 2.02 1.84", "trapped_electrons'_Kohn–Sham_level_eV": {"r²SCAN": -0.27, "HSE06": -0.71, "DD-PBE0": -1.29, "HISS": -1.16, "HSE06, relaxed": -0.84}, "formation_energy_eV": {"r²SCAN": 3.63, "HSE06": 3.41, "DD-PBE0": 3.42, "HISS": 3.93, "HSE06, relaxed": 3.4}}], "level_(+2/0)_from_the_conduction_edge_eV": {"r²SCAN": 0.79, "HSE06": 0.66, "DD-PBE0": 0.39, "HISS": 0.32, "HSE06, relaxed": 0.62}, "that_level_with_the_lower_forms_one_hop_away_eV": {"r²SCAN": 0.96, "HSE06": 0.76, "DD-PBE0": 0.49, "HISS": 0.39, "HSE06, relaxed": 0.71}, "stable_charge_at_the_conduction_edge,_before_any_hop": {"r²SCAN": "+2", "HSE06": "+2", "DD-PBE0": "+2", "HISS": "+2", "HSE06, relaxed": "+2"}, "those_methods_agree_on_it": true, "levels_with_every_charge_at_the_chosen_site_eV": {"(+2/0)": {"r²SCAN": 0.3, "HSE06": 0.12, "DD-PBE0": -0.15, "HISS": -0.23, "HSE06, relaxed": 0.09}}, "notes": ["At charge +2, the film doesn't go back once the defect is undone, but in r²SCAN stays 0.20 eV over where it began.", "At charge 0, in r²SCAN, the highest filled level lies over the conduction edge or within 0.3 eV of it, so in a larger cell the band may take its electrons.", "At charge 0, r²SCAN's search found a way under 0.2 eV high on which it gives electrons to the conduction band."], "note_on_the_runs": "A run of rough relaxations has up to four, with the time of all and the steps of the longest.", "run_times": ["rough r²SCAN relaxations of a search, in our DFT code, 35 runs (154 to 155 atoms): 73 to 1,597 s each on 4 vCPUs (AMD EPYC, Intel Xeon).", "relaxations with a learned potential, and not DFT, 2 runs (154 atoms): 7 to 9 s each on one shared H100.", "r²SCAN relaxation and single point, in our DFT code, 5 runs (154 to 155 atoms): 222 to 358 s each on 8 vCPUs (AMD EPYC, Intel Xeon).", "single points in HSE06, DD-PBE0, HISS, with the search for lower states, in our DFT code, 4 runs (154 to 155 atoms): 38 to 49 s each on one H100.", "HSE06 relaxation and single point, in our DFT code, 4 runs (154 to 155 atoms): 22 to 25 s each on one H100.", "the molecule O₂ in each method, in our DFT code (2 atoms): 290 s on 8 vCPUs (AMD EPYC).", "r²SCAN force constants by finite differences, in our DFT code (155 atoms): 171 s on 8 vCPUs (AMD EPYC).", "single points in r²SCAN, HSE06, DD-PBE0, HISS, with the search for lower states, in our DFT code (155 atoms): 3,739 s on 32 vCPUs (Intel Xeon).", "single points in HSE06, with the search for lower states, in our DFT code (155 atoms): 35 s on one H100."]}